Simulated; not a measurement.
{"formula": "C2H9FeNO7P2", "space_group": "P-1", "property": "electric field gradients and quadrupole couplings", "method": {"name": "r²SCAN+U+rVV10 (U = 2.5 eV on Fe)", "program": "dft", "known_error": "In our tests on 74 crystals, none a known magnet or with a U, 83 quadrupole couplings lay typically 10% from the measured ones, but small ones can be far off, and in four salts with nearly degenerate d orbitals Fe's Mössbauer splittings were mostly 1.6 to 3 times too large."}, "notes": ["The gradients are for atoms at rest. Vzz is the tensor's principal value of largest size. A coupling is the size of eQVzz/h, for the isotope's tabulated quadrupole moment Q (Stone, IAEA, INDC(NDS)-0833, 2021). A site's number counts its element's sites in the structure's order.", "The gradients are those of the magnetic state, whose order, uneven filling of the orbitals or slight distortion can give a site a gradient or an asymmetry that the structure's symmetry forbids. Where it makes a site's atoms differ, the largest is given. An NQR line leaves out the hyperfine field of that order, which would split it.", "Our tests had no ²H, and no ¹⁴N in a molecule. Where water or a CH₃, NH₃ or NH₄ group turns, a measured coupling is an average, and can be far smaller.", "The remaining notes are on the crystal's structure and ground state.", "In our tests on oxides, the gap in r²SCAN with a U missed measured ones by 0.5 eV on average, and was about as often too wide as too narrow.", "r²SCAN+U+rVV10 can choose the wrong magnetic order, or give one to a crystal that really has none."], "caution": "Some of these results are doubtful; see the notes after them.", "structure": {"cell": {"a": 5.504, "b": 7.668, "c": 9.876, "alpha": 71.61, "beta": 82.67, "gamma": 87.3}, "sites": [["N", "2i", 0.2052, 0.146, 0.3655], ["H", "2i", 0.0507, 0.1825, 0.3133], ["H", "2i", 0.125, 0.7977, 0.0589], ["H", "2i", 0.1587, 0.1246, 0.474], ["H", "2i", 0.2331, 0.8425, 0.8409], ["H", "2i", 0.2087, 0.3882, 0.0339], ["H", "2i", 0.2677, 0.1506, 0.0564], ["H", "2i", 0.2915, 0.0331, 0.3446], ["H", "2i", 0.3186, 0.2595, 0.3327], ["H", "2i", 0.4936, 0.3167, 0.9629], ["Fe", "2i", 0.1777, 0.6372, 0.3633], ["C", "2i", 0.1933, 0.3163, 0.843], ["C", "2i", 0.2973, 0.2903, 0.9833], ["P", "2i", 0.2763, 0.544, 0.7122], ["P", "2i", 0.2821, 0.14, 0.7552], ["O", "2i", 0.073, 0.6864, 0.137], ["O", "2i", 0.0978, 0.1586, 0.6487], ["O", "2i", 0.1245, 0.5573, 0.5893], ["O", "2i", 0.2023, 0.6928, 0.7804], ["O", "2i", 0.2357, 0.9514, 0.8805], ["O", "2i", 0.4481, 0.4618, 0.3303], ["O", "2i", 0.4519, 0.8464, 0.3072]], "relaxed_in": "r²SCAN+U+rVV10 (U = 2.5 eV on Fe)", "starting_structure": "a measured one from the Crystallography Open Database"}, "values": {"sites": {"N": {"Vzz_1e21_V_per_m2": -0.43, "asymmetry": 0.9, "Vzz_axis": "towards a neighbouring H", "isotope": "14N", "quadrupole_coupling_size_MHz": 0.213, "highest_NQR_line_MHz": 0.208}, "H1": {"Vzz_1e21_V_per_m2": 2.74, "asymmetry": 0.02, "isotope": "2H", "quadrupole_coupling_size_MHz": 0.189, "highest_NQR_line_MHz": 0.143}, "H2": {"Vzz_1e21_V_per_m2": 3.54, "asymmetry": 0.14, "isotope": "2H", "quadrupole_coupling_size_MHz": 0.245, "highest_NQR_line_MHz": 0.192}, "H3": {"Vzz_1e21_V_per_m2": 2.76, "asymmetry": 0.02, "isotope": "2H", "quadrupole_coupling_size_MHz": 0.191, "highest_NQR_line_MHz": 0.144}, "H4": {"Vzz_1e21_V_per_m2": 1.98, "asymmetry": 0.17, "isotope": "2H", "quadrupole_coupling_size_MHz": 0.137, "highest_NQR_line_MHz": 0.109}, "H5": {"Vzz_1e21_V_per_m2": 2.71, "asymmetry": 0.04, "isotope": "2H", "quadrupole_coupling_size_MHz": 0.187, "highest_NQR_line_MHz": 0.143}, "H6": {"Vzz_1e21_V_per_m2": 2.76, "asymmetry": 0.05, "isotope": "2H", "quadrupole_coupling_size_MHz": 0.191, "highest_NQR_line_MHz": 0.145}, "H7": {"Vzz_1e21_V_per_m2": 2.65, "asymmetry": 0.01, "isotope": "2H", "quadrupole_coupling_size_MHz": 0.183, "highest_NQR_line_MHz": 0.138}, "H8": {"Vzz_1e21_V_per_m2": 2.6, "asymmetry": 0.02, "isotope": "2H", "quadrupole_coupling_size_MHz": 0.18, "highest_NQR_line_MHz": 0.136}, "H9": {"Vzz_1e21_V_per_m2": 2.81, "asymmetry": 0.03, "isotope": "2H", "quadrupole_coupling_size_MHz": 0.194, "highest_NQR_line_MHz": 0.147}, "Fe": {"Vzz_1e21_V_per_m2": 17.2, "asymmetry": 0.06}, "C1": {"Vzz_1e21_V_per_m2": 4.12, "asymmetry": 0.2}, "C2": {"Vzz_1e21_V_per_m2": 1.31, "asymmetry": 0.3}, "P1": {"Vzz_1e21_V_per_m2": -0.77, "asymmetry": 0.6}, "P2": {"Vzz_1e21_V_per_m2": 3.83, "asymmetry": 0.2}, "O1": {"Vzz_1e21_V_per_m2": -16.3, "asymmetry": 0.91, "isotope": "17O", "quadrupole_coupling_size_MHz": 10.1, "highest_NQR_line_MHz": 2.72}, "O2": {"Vzz_1e21_V_per_m2": 8.2, "asymmetry": 0.57, "isotope": "17O", "quadrupole_coupling_size_MHz": 5.08, "highest_NQR_line_MHz": 1.44}, "O3": {"Vzz_1e21_V_per_m2": 8.03, "asymmetry": 0.58, "isotope": "17O", "quadrupole_coupling_size_MHz": 4.97, "highest_NQR_line_MHz": 1.41}, "O4": {"Vzz_1e21_V_per_m2": 8.8, "asymmetry": 0.12, "isotope": "17O", "quadrupole_coupling_size_MHz": 5.45, "highest_NQR_line_MHz": 1.63}, "O5": {"Vzz_1e21_V_per_m2": -11.0, "asymmetry": 0.95, "isotope": "17O", "quadrupole_coupling_size_MHz": 6.83, "highest_NQR_line_MHz": 1.82}, "O6": {"Vzz_1e21_V_per_m2": 8.64, "asymmetry": 0.24, "isotope": "17O", "quadrupole_coupling_size_MHz": 5.35, "highest_NQR_line_MHz": 1.59}, "O7": {"Vzz_1e21_V_per_m2": 8.4, "asymmetry": 0.41, "isotope": "17O", "quadrupole_coupling_size_MHz": 5.2, "highest_NQR_line_MHz": 1.51}}}, "ground_state": {"method": "r²SCAN+U+rVV10", "program": "dft", "energy_above_hull_meV_per_atom": 90, "magnetic_order": "antiferromagnetic"}, "notes_on_the_results": {"notes": ["By Löwdin's projections, N's p orbital along the axis of Vzz holds 1.43 electrons, and the two across it 1.41 each on average. These counts move charge from anions to cations, so they compare only between sites with like neighbours, and to about 0.03 electron. In our tests an imbalance of under 0.2 electron followed the gradient poorly.", "Where the asymmetry is near 1, Vzz's sign and axis say little.", "The remaining notes are on the crystal's structure and ground state.", "The electrons with a U may settle in several states, and this is the lowest that a search found in this cell."]}, "run_times": {"this_property": ["r²SCAN+U+rVV10 single point with electric field gradients (88 atoms, 60 k-points, spin-polarised): 2.1 min on 16 vCPUs (AMD EPYC).", "r²SCAN+U+rVV10 single point (88 atoms, 60 k-points, spin-polarised): 2.1 min on 16 vCPUs (AMD EPYC).", "Together these used 68 vCPU-minutes."]}}